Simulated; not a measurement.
{"material": "amorphous Al₀.₈Y₀.₂O₁.₂₉N₀.₁₄ on AlGaAs₂", "family": "amorphous insulators on silicon, germanium and other cubic channels", "design": {"channel": "AlGaAs2", "host": "Al", "guest": "Y", "share": 0.2, "nitrogen": 0.1}, "what": "one cell of amorphous Al₀.₈Y₀.₂O₁.₂₉N₀.₁₄", "formula": "Al39Y10N7O63", "method": "Quenched from the melt with the learned potential PET-MAD, which also gave the vibrations, and relaxed with its cell in r²SCAN (our DFT code). The gap with vibrations is from one snapshot, so its difference from the gap at rest is noisy. A gap is at Γ. It passes over one filled level for every 20 anions, and up to as many empty ones that are spread over fewer than ten atoms. Our DFT code is version 0.2.0, and VASP is version 6.6.1, in our patched build r10. PET-MAD gives forces in two ways, as the gradient of its energy and by a quicker direct prediction, which needn't agree with it. This cell was quenched with the gradient, and the glasses in the method's own check against measurements with the direct forces. The optical permittivity is from r²SCAN in VASP.", "check_against_measurements": {"summary": "This method failed its check, against internal photoemission from one group on 12 channels and photoemission from seven groups on silicon. Between channels, a change in the insulator's conduction edge over the channel's valence edge was 0.68 eV off (root mean square), where 0.5 was allowed and predicting no change gives 0.70. A change of insulator was 0.69 eV off for electrons, against 0.64, and 0.87 for holes, against 0.92. Without silica, both were about twice as far off as predicting no change. Against internal photoemission, the conduction edges of insulators other than silica lay 0.5 eV too low on silicon, on average, and 0.5 eV too high on germanium. Barriers for holes were 0.7 eV too high on average, and Al₂O₃'s and HfO₂'s on silicon 0.9 to 2.3 eV too high. Nine of the alloy channels weren't compared, SiGe among them. The channel's gap, which the barrier for electrons subtracts, is unchecked, as are the density, the permittivity and the bonds.", "properties": {}}, "caveats": ["By our own rule, a cell is partly crystallised if its cations' strongest Bragg peak is over half a perfect crystal's. Glassy ones have 0.15 to 0.4 of it, and some lie between.", "The hybrid's gaps of these glasses can miss those of real films by about 2 eV either way. Silica's is 9.9 eV against a measured 8.9 (Afanas'ev and Stesmans, 2000)."], "quench_ps": 14.1, "partly_crystallised": false, "density_g_cm3": 3.409, "optical_permittivity_zz": 3.03, "gap_ev": {"r2scan": 4.194, "hse06": 5.143, "dielectric_dependent_pbe0": 6.596, "dielectric_dependent_pbe0_with_vibrations": 6.246}, "cations": {"Al": {"anions_around": 4.128, "median_bond_angstrom": 1.788}, "Y": {"anions_around": 7.0, "median_bond_angstrom": 2.371}}, "largest_force_left_ev_angstrom": 0.016, "structure_from_learned_potential": {"lattice_angstrom": [[11.424, 0.0, 0.0], [0.0, 11.424, 0.0], [0.0, 0.0, 11.424]], "sites_fractional": [["O", 0.1068, 0.3777, 0.7338], ["O", 0.0105, 0.0031, 0.2955], ["O", 0.1116, 0.5135, 0.292], ["O", 0.9498, 0.3544, 0.9362], ["Al", 0.5408, 0.7066, 0.2904], ["O", 0.8444, 0.6373, 0.6848], ["Al", 0.6136, 0.4533, 0.5644], ["O", 0.7794, 0.0024, 0.1707], ["Al", 0.607, 0.0767, 0.6724], ["N", 0.2749, 0.2134, 0.6548], ["O", 0.8503, 0.4939, 0.2993], ["O", 0.8344, 0.942, 0.7044], ["Al", 0.6551, 0.283, 0.7679], ["O", 0.3396, 0.3001, 0.8938], ["Al", 0.5093, 0.6438, 0.7972], ["O", 0.5557, 0.0418, 0.2756], ["Al", 0.976, 0.3232, 0.7889], ["Al", 0.2601, 0.766, 0.6931], ["Al", 0.2871, 0.1805, 0.4985], ["Al", 0.7227, 0.6935, 0.9689], ["Y", 0.5159, 0.8194, 0.5798], ["Y", 0.8308, 0.346, 0.4248], ["Al", 0.6798, 0.1179, 0.2162], ["Al", 0.1098, 0.3529, 0.3516], ["O", 0.3507, 0.0758, 0.8603], ["Al", 0.8473, 0.0755, 0.7786], ["Y", 0.957, 0.8082, 0.814], ["O", 0.5975, 0.9451, 0.04], ["Al", 0.7723, 0.9301, 0.561], ["O", 0.3012, 0.7883, 0.9855], ["O", 0.7472, 0.4181, 0.1036], ["Al", 0.5591, 0.9115, 0.1861], ["O", 0.8876, 0.4118, 0.705], ["O", 0.7921, 0.6701, 0.1207], ["O", 0.4368, 0.1739, 0.4553], ["O", 0.2093, 0.0656, 0.4301], ["Al", 0.732, 0.6562, 0.583], ["Al", 0.6305, 0.3415, 0.0386], ["N", 0.6353, 0.0138, 0.5288], ["O", 0.6886, 0.3051, 0.9085], ["O", 0.3508, 0.5391, 0.2692], ["O", 0.4094, 0.7614, 0.7509], ["Al", 0.1965, 0.6736, 0.9429], ["Al", 0.2958, 0.1689, 0.9691], ["N", 0.5937, 0.5708, 0.2362], ["O", 0.045, 0.7157, 0.9678], ["O", 0.2183, 0.5107, 0.5905], ["N", 0.0067, 0.2223, 0.3548], ["O", 0.5808, 0.7238, 0.9123], ["O", 0.6471, 0.8188, 0.2702], ["O", 0.9714, 0.1701, 0.8023], ["Al", 0.2109, 0.36, 0.6202], ["Y", 0.1611, 0.1237, 0.197], ["O", 0.8316, 0.0618, 0.9339], ["O", 0.9801, 0.14, 0.1088], ["O", 0.0366, 0.7579, 0.6353], ["O", 0.4748, 0.3287, 0.2867], ["O", 0.2137, 0.9378, 0.1792], ["N", 0.4766, 0.3929, 0.0699], ["Y", 0.4634, 0.891, 0.8938], ["Al", 0.9508, 0.6787, 0.0828], ["Al", 0.9766, 0.5559, 0.3598], ["Y", 0.1408, 0.0675, 0.728], ["N", 0.2384, 0.5308, 0.0276], ["Y", 0.0359, 0.5518, 0.6461], ["O", 0.4665, 0.4371, 0.5153], ["Al", 0.4578, 0.2524, 0.1526], ["O", 0.4064, 0.9379, 0.4625], ["O", 0.5947, 0.6397, 0.6643], ["O", 0.5259, 0.2062, 0.7222], ["O", 0.1745, 0.3147, 0.2089], ["O", 0.9815, 0.786, 0.192], ["O", 0.348, 0.1553, 0.1123], ["O", 0.6485, 0.3148, 0.4857], ["Y", 0.3425, 0.5782, 0.4619], ["O", 0.1316, 0.848, 0.414], ["Al", 0.3003, 0.8171, 0.1355], ["Al", 0.2592, 0.9001, 0.4956], ["Al", 0.3812, 0.2059, 0.77], ["Al", 0.7413, 0.5407, 0.2006], ["O", 0.7819, 0.1935, 0.2962], ["O", 0.7115, 0.7924, 0.5258], ["Al", 0.917, 0.1305, 0.2481], ["Al", 0.8554, 0.4592, 0.998], ["O", 0.7359, 0.1596, 0.7158], ["Al", 0.2229, 0.5696, 0.1919], ["O", 0.1792, 0.6797, 0.7896], ["Al", 0.0049, 0.8078, 0.4977], ["O", 0.0003, 0.4494, 0.4716], ["O", 0.2194, 0.3176, 0.4599], ["O", 0.0283, 0.0818, 0.5855], ["Al", 0.7828, 0.5113, 0.759], ["Al", 0.4775, 0.4723, 0.2122], ["O", 0.435, 0.5233, 0.8421], ["Al", 0.1072, 0.8518, 0.2565], ["O", 0.0402, 0.9719, 0.8726], ["N", 0.788, 0.5654, 0.9047], ["Y", 0.8316, 0.8373, 0.2983], ["O", 0.6579, 0.4234, 0.7086], ["O", 0.1442, 0.1744, 0.9779], ["Y", 0.1037, 0.3827, 0.0467], ["O", 0.4425, 0.8106, 0.1948], ["Al", 0.5052, 0.31, 0.4342], ["O", 0.4914, 0.6963, 0.4318], ["O", 0.895, 0.916, 0.467], ["O", 0.5555, 0.9549, 0.7468], ["Al", 0.5156, 0.0398, 0.4289], ["O", 0.6037, 0.2061, 0.1183], ["Al", 0.9942, 0.1014, 0.9568], ["Al", 0.0483, 0.0845, 0.4372], ["O", 0.9436, 0.6953, 0.4102], ["O", 0.9712, 0.5231, 0.0862], ["O", 0.731, 0.5273, 0.5029], ["Al", 0.3742, 0.4481, 0.956], ["O", 0.2987, 0.7465, 0.5443], ["O", 0.2336, 0.9186, 0.6539], ["O", 0.8063, 0.8258, 0.9561], ["O", 0.2041, 0.7218, 0.2102], ["Al", 0.755, 0.9586, 0.0172]]}, "structure_after_r2scan": {"lattice_angstrom": [[11.429, 0.092, -0.114], [0.092, 11.31, -0.141], [-0.114, -0.141, 11.488]], "sites_fractional": [["O", 0.1075, 0.3768, 0.7328], ["O", 0.0075, 0.0043, 0.2962], ["O", 0.1182, 0.5202, 0.2999], ["O", 0.9531, 0.3542, 0.9313], ["Al", 0.5419, 0.7079, 0.2935], ["O", 0.8441, 0.6395, 0.6939], ["Al", 0.6117, 0.46, 0.5705], ["O", 0.7787, 0.0023, 0.1685], ["Al", 0.6005, 0.0749, 0.6745], ["N", 0.2742, 0.2132, 0.6536], ["O", 0.8518, 0.4932, 0.3007], ["O", 0.8359, 0.9406, 0.7038], ["Al", 0.6498, 0.2828, 0.7707], ["O", 0.3313, 0.2995, 0.8982], ["Al", 0.506, 0.6362, 0.7937], ["O", 0.5579, 0.0433, 0.2763], ["Al", 0.9772, 0.3218, 0.7842], ["Al", 0.2548, 0.7643, 0.689], ["Al", 0.29, 0.1822, 0.4979], ["Al", 0.7229, 0.6914, 0.9676], ["Y", 0.51, 0.8171, 0.5808], ["Y", 0.8311, 0.3523, 0.4313], ["Al", 0.6813, 0.1189, 0.22], ["Al", 0.1147, 0.3578, 0.35], ["O", 0.3477, 0.0741, 0.8587], ["Al", 0.8432, 0.0749, 0.7806], ["Y", 0.9594, 0.8064, 0.812], ["O", 0.5974, 0.94, 0.0395], ["Al", 0.7678, 0.9299, 0.5618], ["O", 0.3003, 0.7908, 0.9865], ["O", 0.7518, 0.4156, 0.1043], ["Al", 0.562, 0.91, 0.1854], ["O", 0.889, 0.4097, 0.6982], ["O", 0.7933, 0.6708, 0.1215], ["O", 0.4373, 0.1756, 0.4536], ["O", 0.2113, 0.0667, 0.4289], ["Al", 0.7319, 0.6559, 0.5899], ["Al", 0.6326, 0.3392, 0.0411], ["N", 0.6314, 0.0152, 0.5308], ["O", 0.6865, 0.3002, 0.9111], ["O", 0.3524, 0.5364, 0.2674], ["O", 0.4057, 0.7555, 0.7488], ["Al", 0.1959, 0.6757, 0.9425], ["Al", 0.2944, 0.1659, 0.9703], ["N", 0.5967, 0.571, 0.2358], ["O", 0.0436, 0.7123, 0.9665], ["O", 0.2205, 0.5148, 0.5968], ["N", 0.0156, 0.2269, 0.3489], ["O", 0.5811, 0.7189, 0.9063], ["O", 0.6484, 0.8199, 0.2757], ["O", 0.9682, 0.168, 0.8011], ["Al", 0.2131, 0.3627, 0.6216], ["Y", 0.1615, 0.1279, 0.1969], ["O", 0.832, 0.0591, 0.9338], ["O", 0.9799, 0.1388, 0.1078], ["O", 0.0359, 0.7583, 0.6302], ["O", 0.4806, 0.3279, 0.2865], ["O", 0.2126, 0.9401, 0.182], ["N", 0.4784, 0.3912, 0.0702], ["Y", 0.4607, 0.888, 0.8915], ["Al", 0.9511, 0.6775, 0.0798], ["Al", 0.9783, 0.5581, 0.359], ["Y", 0.1375, 0.069, 0.725], ["N", 0.2399, 0.5333, 0.0266], ["Y", 0.0365, 0.5535, 0.6459], ["O", 0.4657, 0.4383, 0.5167], ["Al", 0.4609, 0.2506, 0.1518], ["O", 0.4046, 0.9373, 0.4611], ["O", 0.5898, 0.627, 0.66], ["O", 0.5201, 0.2065, 0.7268], ["O", 0.1771, 0.3218, 0.2056], ["O", 0.9845, 0.7876, 0.1871], ["O", 0.3497, 0.1538, 0.1121], ["O", 0.6503, 0.3172, 0.4887], ["Y", 0.338, 0.5754, 0.4592], ["O", 0.128, 0.851, 0.414], ["Al", 0.3009, 0.8185, 0.1369], ["Al", 0.2576, 0.9018, 0.4941], ["Al", 0.3764, 0.2054, 0.773], ["Al", 0.744, 0.542, 0.2007], ["O", 0.7852, 0.1953, 0.2997], ["O", 0.7033, 0.7917, 0.5397], ["Al", 0.9196, 0.1353, 0.2467], ["Al", 0.8577, 0.4549, 0.0008], ["O", 0.7297, 0.1569, 0.7188], ["Al", 0.2233, 0.5695, 0.1919], ["O", 0.1747, 0.6855, 0.7896], ["Al", 0.0017, 0.8121, 0.4951], ["O", 0.0036, 0.4551, 0.4723], ["O", 0.2241, 0.3223, 0.46], ["O", 0.0277, 0.0843, 0.5787], ["Al", 0.7861, 0.5085, 0.7609], ["Al", 0.4809, 0.472, 0.2132], ["O", 0.4328, 0.5175, 0.8416], ["Al", 0.1073, 0.8547, 0.2563], ["O", 0.0438, 0.9708, 0.8705], ["N", 0.7903, 0.5604, 0.9076], ["Y", 0.835, 0.841, 0.2907], ["O", 0.6602, 0.4214, 0.712], ["O", 0.1434, 0.1728, 0.9801], ["Y", 0.1109, 0.3812, 0.0385], ["O", 0.4443, 0.8123, 0.1955], ["Al", 0.508, 0.3105, 0.4346], ["O", 0.4879, 0.6934, 0.4305], ["O", 0.8849, 0.9148, 0.4653], ["O", 0.5498, 0.9533, 0.7465], ["Al", 0.5138, 0.0379, 0.4278], ["O", 0.6071, 0.2039, 0.1182], ["Al", 0.9947, 0.0995, 0.9565], ["Al", 0.0525, 0.0904, 0.4331], ["O", 0.9415, 0.6999, 0.4036], ["O", 0.9754, 0.5211, 0.0888], ["O", 0.7346, 0.5252, 0.5095], ["Al", 0.3744, 0.4488, 0.9576], ["O", 0.2962, 0.7463, 0.5415], ["O", 0.2327, 0.9198, 0.6517], ["O", 0.8064, 0.8228, 0.9552], ["O", 0.2072, 0.724, 0.2103], ["Al", 0.7542, 0.9584, 0.0158]]}, "run_times": ["r²SCAN and HSE06 on the channel's crystal in our DFT code (8 atoms): 41 s on 16 vCPUs (AMD EPYC).", "melt and quench of the insulator on the channel with PET-MAD, 10 runs (245 atoms): 1,083 to 1,680 s each on 16 vCPUs (AMD EPYC).", "r²SCAN relaxation of the stack in our DFT code, 10 runs (245 atoms): 152 to 309 s each on 16 vCPUs (AMD EPYC, Intel Xeon).", "melt, quench and vibrations of the glass with PET-MAD, on its energy's gradient, 6 runs (119 atoms): 2,764 to 5,544 s each on 4 vCPUs (AMD EPYC, Intel Xeon).", "r²SCAN relaxation of the glass in our DFT code, 6 runs (119 atoms): 81 to 229 s each on 16 vCPUs (AMD EPYC, Intel Xeon).", "levels of the glass in our DFT code, once with HSE06 and twice with dielectric-dependent PBE0, 6 runs (119 atoms): 150 to 513 s each on 16 vCPUs (AMD EPYC, Intel Xeon)."]}